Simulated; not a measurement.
{"formula": "KRhH2F8", "space_group": "P-1", "property": "relaxed structure and formation energy", "method": {"name": "r²SCAN+rVV10", "program": "dft", "known_error": "On layered crystals in our tests, it missed measured formation enthalpies by 0.08 eV per atom and volumes by 1.9% on average; but in 131 F-rich crystals, r²SCAN+rVV10, mostly without a U, made every volume smaller than the measured one, by 6% on average. Its competing phases and elements may have used any of our builds. Put on one zero, their energies agreed within 0.13 meV per atom in nine of ten, but about one magnetic run in fifty ended in another state."}, "notes": ["The hull is built from a list of measured and predicted phases of these elements, in the same method. Most of those were relaxed by a learned potential and then loosely by DFT, which in a few left the potential's cell as it was.", "In our tests the cohesive energies of 22 transition metals missed by 0.4 eV per atom on average, and a compound carries its elements' errors in proportion.", "A label such as F1 counts that element's sites, in the structure's order.", "The formation energy is relative to bcc K, fcc Rh, H₂ molecules and F₂ molecules.", "Our list of phases has no other structure of this formula, so none was compared.", "Its gap is called direct or indirect in the zone of the magnetic cell, which is twice as large as the crystal's primitive cell and folds its bands.", "Without a U, the gap in r²SCAN+rVV10 of a compound with moments on an open d shell can be several times too narrow.", "The calculation leaves out spin–orbit coupling, which is strong on Rh, and can change or remove the moments, and with them the order and any gap.", "r²SCAN+rVV10 can choose the wrong magnetic order, or give one to a crystal that really has none."], "structure": {"cell": {"a": 4.79, "b": 4.739, "c": 7.482, "alpha": 97.58, "beta": 90.32, "gamma": 110.29}, "sites": [["K", "1a", 0, 0, 0], ["Rh", "1b", 0, 0, 0.5], ["H", "2i", 0.43, 0.6629, 0.2001], ["F", "2i", 0.23, 0.7637, 0.4971], ["F", "2i", 0.2417, 0.2186, 0.331], ["F", "2i", 0.2388, 0.2616, 0.7011], ["F", "2i", 0.3059, 0.6491, 0.0976]], "relaxed_in": "r²SCAN+rVV10", "before_relaxation": {"source": "a calculated one from the Alexandria database", "space_group": "P-1", "cell": {"a": 4.919, "b": 4.944, "c": 7.645, "alpha": 97.91, "beta": 91.13, "gamma": 110.46}, "sites": [["K", "1a", 0, 0, 0], ["Rh", "1b", 0, 0, 0.5], ["H", "2i", 0.451, 0.6883, 0.1971], ["F", "2i", 0.2264, 0.7635, 0.4956], ["F", "2i", 0.2371, 0.2129, 0.3349], ["F", "2i", 0.2449, 0.2567, 0.7026], ["F", "2i", 0.3156, 0.6638, 0.0971]]}}, "values": {"formation_energy_eV_per_atom": -1.917, "energy_above_hull_meV_per_atom": 37, "cohesive_energy_eV_per_atom": 3.46, "band_gap_eV": 0.4, "gap_is_direct": true, "least_direct_gap_eV": 0.4, "density_g_per_cm3": 3.12, "volume_Å3_per_atom": 13.14, "magnetic_order": "antiferromagnetic", "kind_of_order_is_decided_in_this_method": true, "net_moment_μB_per_formula_unit": 0.0, "dimensions_of_bonding": 2, "is_polar": false, "nearest_neighbours_Å": {"H–F": 0.95, "Rh–F": 1.82, "K–F": 2.65}, "neighbours": {"K": "10 F (8 at 2.65 to 2.90 and 2 at 3.30 Å)", "Rh": "6 F (2 at 1.82, 2 at 1.88 and 2 at 1.90 Å) [RhF₆ octahedron, angles 87 to 93°]", "H": "1 F at 0.95 Å, facing 1 F at 1.65 Å (F–H···F 151°)", "F1": "1 Rh at 1.82 Å", "F2": "1 Rh at 1.88 Å and 1 K at 2.65 Å", "F3": "1 H at 1.65 Å (bonded to another atom), 1 Rh at 1.90 Å and 1 K at 2.76 Å", "F4": "1 H at 0.95 Å and 3 K (1 at 2.73, 1 at 2.90 and 1 at 3.30 Å, the nearest two 115° apart)"}, "shortest_distances_of_other_pairs_Å": {"K–Rh": 3.74}, "lowest_mixture_of_other_formulas": [{"formula": "KRhF6", "space_group": "R-3", "share_of_atoms": 0.667, "formation_energy_eV_per_atom": -2.091, "structure_is_from": "the Materials Project"}, {"formula": "HF", "space_group": "Cmc2_1", "share_of_atoms": 0.333, "formation_energy_eV_per_atom": -1.678, "structure_is_from": "our own calculations"}], "energy_above_that_mixture_meV_per_atom": 37}, "notes_on_the_results": {"notes": ["DFT reaches this structure both by itself and after a learned potential has taken the relaxation's first steps. No distortion of lower symmetry was looked for, except any that an order of spins or orbitals brings, so the crystal may be unstable against one.", "The strongest bonds, judged by their lengths, form layers, and the shortest contact between those is H–F at 1.65 Å. Between atoms other than H it is F–F at 2.52 Å."]}, "run_times": {"relaxation_and_ground_state": ["The learned potential PET-MAD, first guess at the structure, which DFT may not use (12 atoms): 12 s on 4 vCPUs (AMD EPYC).", "r²SCAN+rVV10 single point, 14 runs (spin-polarised): from 6 s (12 atoms, 80 k-points, light settings) to 26 s (12 atoms, 320 k-points) on 16 vCPUs, summing to 2.8 min.", "r²SCAN+rVV10 single point (12 atoms, 80 k-points, light settings): 14 s on 4 vCPUs (Intel Xeon).", "r²SCAN+rVV10 relaxation, 6 runs (spin-polarised): from 12 s (12 atoms, 120 k-points, 2 steps) to 52 s (12 atoms, 120 k-points, 12 steps) on 16 vCPUs (Intel Xeon), summing to 3.1 min.", "r²SCAN+rVV10 single point with band energies, 2 runs (24 atoms, 147 k-points, spin-polarised): 44 s (bands at 46 k-points) and 68 s (bands at 216 k-points) on 16 vCPUs (Intel Xeon).", "Together these used 2.1 vCPU-hours."]}}